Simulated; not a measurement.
{"formula": "TlCd2PaO6", "space_group": "R3", "property": "refractive index and optical absorption", "method": {"name": "r²SCAN by independent particles, moved to HSE06's gap, without excitons, local fields, phonons or spin–orbit coupling", "program": "dft", "known_error": "In our tests on 54 crystals with direct gaps over 1.2 eV, it missed the refractive index measured below the gap by 3% on average, while Abbe numbers were about a quarter too high, and absorption near the edge was often only half the measured."}, "notes": ["If p, d or f levels of Tl and Pa form a band edge, spin–orbit coupling mixes them, which can brighten a weak or forbidden transition, though not one that parity forbids, and can shrink the spread between polarisations. r²SCAN misplaces the f levels of Pa, so the transitions from or to them are unreliable.", "The onsets share the error of HSE06's gap. In our three tests on gaps that end in an empty f level, HSE06 without spin–orbit coupling lay 0 to 1.1 eV above the measured optical gap.", "The remaining notes are on the crystal's structure and ground state.", "Few compounds of Pa have been made, so a missing competing phase is likelier than usual.", "Where empty 5f levels set the gap, that in r²SCAN can be far narrower than a hybrid functional's, and we haven't tested it against measurement.", "With spin–orbit coupling a gap in r²SCAN is usually too narrow, so it needn't be nearer the real one than the gap without."], "values": {"refractive_index_at_long_wavelengths": 2.13, "electronic_permittivity": 4.56, "refractive_index_at_589_nm": 2.2, "refractive_index_at_589_nm_by_polarisation": {"across c": 2.22, "along c": 2.18}, "birefringence_at_long_wavelengths": 0.035, "birefringence_at_589_nm": 0.038, "abbe_number": 22, "onset_of_direct_absorption_at_1_per_μm_eV": 3.79, "onset_above_band_gap_eV": 0.83, "onset_of_direct_absorption_at_10_per_μm_eV": 4.23, "direct_absorption_at_589_nm_per_μm": 0, "efficiency_of_an_ideal_solar_cell_0.5_μm_thick_by_direct_absorption_percent": 0.8}, "structure": {"cell": {"a": 5.743, "c": 15.159}, "sites": [["Tl", "3a", 0, 0, 0], ["Cd", "3a", 0, 0, 0.2177], ["Cd", "3a", 0, 0, 0.7199], ["Pa", "3a", 0, 0, 0.5033], ["O", "9b", 0.0159, 0.6411, 0.7673], ["O", "9b", 0.0186, 0.3013, 0.5978]], "relaxed_in": "r²SCAN", "starting_structure": "a calculated one from the Alexandria database"}, "ground_state": {"method": "r²SCAN", "program": "dft", "energy_above_hull_meV_per_atom": 58, "magnetic_order": "none"}, "notes_on_the_results": {"notes": ["Every transition is moved up by 0.95 eV, which makes the least direct gap 3.32 eV, as in HSE06. The band gap in HSE06 is 2.96 eV, and without phonons nothing is absorbed between the two.", "The transition across r²SCAN's least direct gap, at Γ, is weak: its Kane energy 2|p|²/m is 0.18 eV, as a mean over polarisations (0.26 across c and 0.00 along c). That is summed over the 2 transitions within about 0.03 eV of the lowest. The first transition at that point whose mean Kane energy is 1 eV or more lies 0.96 eV higher.", "Direct absorption that is under 1 per μm, but can still matter in a thick piece, begins at the least direct gap of 3.32 eV.", "Some polarisation reaches 1 per μm at 3.71 eV, and at 3.93 eV all of them do, a spread of 0.22 eV. By axis, it is first reached at 3.71 eV across c and 3.93 eV along c.", "Up to 10 eV, the mean ε₂, smoothed by 0.1 eV, has peaks of 5.0 at 5.4 eV and 5.2 at 7.2 eV.", "Sunlight (AM1.5G) offers 2.1 mA/cm² above the band gap of 2.96 eV, of which a film 500 nm thick on a mirror, with no reflection at its front, absorbs 0.3 by direct transitions. With only the radiative loss of a perfect absorber with that gap, a film's efficiency would be 0.8%. With so indirect a gap a real film also absorbs with a phonon's help, as silicon does, and could be far more efficient.", "Spin–orbit coupling, which is left out, narrows the band gap by 0.13 eV, but hardly changes the least direct one."]}, "run_times": {"this_property": ["HSE06 single point with band energies (10 atoms, 4×4×4 k-mesh, bands at 1 k-point): 39 s on 16 vCPUs (Intel Xeon).", "r²SCAN single point with independent-particle optics (10 atoms, 5×5×5 k-mesh, 95 bands, k·p interpolation between the k-points): 33 s on 4 vCPUs (Intel Xeon).", "r²SCAN single point with independent-particle optics (10 atoms, 5×5×5 k-mesh, 1 k-point for the optics, 27 empty bands): 17 s on 4 vCPUs (Intel Xeon).", "Together these used 14 vCPU-minutes."]}}